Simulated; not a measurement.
{"step": "Si• + HF → Si–F + H", "site": "a dangling bond on Si, backed by two O and one Ge", "place": "1.1 Å into the amorphous SiO₂ from interface 2, Ge(001) under SiO₂", "stack": "SiO₂ on Ge(001)", "series": ["a molecule that passivates one dangling bond and frees an H atom (at H101, a dangling bond on Si, backed by two O and one Ge) in a stack of SiO₂ on Ge(001), by the molecule", "the step X• + HF → X–F + H (X is the site's own atom), at the dangling bonds in a stack of SiO₂ on Ge(001)"], "model": "The clean cell has 201 atoms and is 11.4 × 11.4 Å in the plane. It repeats 17 Å of Ge and 12 Å of amorphous SiO₂, with no vacuum. In the plane the Ge has r²SCAN's lattice constant (a = 5.677 Å). The film is one small, fully bonded network of about 2.2 g/cm³, which stands in for the glass. The channel's atoms with one, two and three bonds to O number 2, 5 and 0 at interface 1, and 2, 6 and 0 at interface 2. The cell is one of 48 networks that were annealed by switching bonds under a model of springs, with four H atoms on chosen sorts of site. The learned potential PET-MAD relaxed the lowest, and r²SCAN chose among eight for a low energy, a clean gap, a small field in the channel and a usual density. The cell was aged until 47 anneals and pushes with PET-MAD proposed nothing that r²SCAN put 0.01 eV lower. r²SCAN then relaxed its atoms and its period. A real interface has many local structures, and this is only one.", "method": "Plane-wave PAW DFT in our DFT code, with waves that fade out about a cutoff of 510 eV and end at 561, the one k-point (¼, ¼, ¼) and 0.01 eV of Gaussian smearing. A model of springs sketched routes for this step, with its possible partners and the sides from which they meet. A learned potential followed those, and proposed 4 routes. The meta-GGA r²SCAN took a single point at each one's top, and relaxed the ends of the lowest 2, with all atoms free in a fixed lattice. It ran a climbing-image nudged elastic band of five inner images on 1 of them. The screened hybrid HSE06 then relaxed that route's ends and band again. The values in the double range-separated hybrid HISS and the long-range corrected hybrid LC-ωPBE are single points on HSE06's structures. The values in r²SCAN+rVV10 and the GGA RPBE are single points on r²SCAN's structures. The periodic images of each stage's fitted dipole are removed by this study's own model of layered dielectrics. Every functional's start, top and end were solved with a search for lower electronic states. This is one step at one site of one model, and another mechanism can be lower. The energies have no vibrations, tunnelling or temperature.", "known_errors": "Against 10 measured activation energies of H₂'s reaction with dangling bonds and of the H's loss, with zero-point terms, HSE06 was 0.35 eV off on average (16% of their size). That missed our marks, but beat predicting no change between like cases. The others' mean misses were: HISS 0.36 eV (17%), r²SCAN 0.39 eV (18%). At the Si and Ge of a channel, its barriers counted from H₂ in the gas were on average 0.33 eV too low (21%), and its energies to free an H atom 0.48 eV too high (18%). Some of the measured barriers count from H₂ dissolved in the oxide, which could move that first error by 0.1 eV (6%) either way. Those are all in Si, SiGe, SiC or SiO₂, and no other material's, passivant's or step's energy was checked. In 162 cases drawn at random, a wider search from another seed found a top over 0.1 eV lower in r²SCAN for 11, by up to 1.05 eV (65% of its barrier). In 124 cases, VASP's r²SCAN barrier on the same structures differed by 0.01 eV on average (0.9%). A site alone was relaxed once from the clean stack's structure, with no search for lower forms. ", "notes": ["In HSE06 and r²SCAN the H that is given off ends bonded to O155, and not as a free atom.", "In HSE06, HISS, r²SCAN, r²SCAN+rVV10 and RPBE the end has an electron in the stack's own bands, or on atoms further from the site. Its energy then may depend on this thin cell, so no barrier or reaction energy uses it.", "In LC-ωPBE the end has spin or a change of bonds elsewhere in the stack. Its energy then depends on this thin cell, so no barrier or reaction energy uses it."], "conventions": "The reaction energy is the end's less the start's. Each is this route's own local minimum, with the reactants or the products side by side, and their lowest form can lie well under it. Atoms keep their numbers in the clean stack, but for added ones and the site's own H, which follow those, and z runs across the layers. Each near atom is given in one periodic image, so a bond may cross the cell's edge. An IAO charge is an atom's charge in our DFT code's intrinsic atomic orbitals.", "bonds_in_HSE06": {"broken": ["F202–H203"], "formed": ["Si100–F202", "O155–H203"]}, "barrier_eV": {"HSE06": 0.19, "HISS": 0.29, "LC-ωPBE": 0.41, "r²SCAN": 0.13, "r²SCAN+rVV10": 0.12, "RPBE": 0.04}, "eV over the neutral dangling bond alone and HF in the gas": {"start": {"HSE06": -0.17, "HISS": -0.18, "LC-ωPBE": -0.13, "r²SCAN": -0.36, "r²SCAN+rVV10": -0.52, "RPBE": 0.06}, "top": {"HSE06": 0.02, "HISS": 0.11, "LC-ωPBE": 0.28, "r²SCAN": -0.24, "r²SCAN+rVV10": -0.4, "RPBE": 0.1}}, "eV over the neutral passivated site alone and a free H atom": {"start": {"HSE06": 0.31, "HISS": 0.47, "LC-ωPBE": 0.56, "r²SCAN": 0.19, "r²SCAN+rVV10": 0.11, "RPBE": 0.17}, "top": {"HSE06": 0.49, "HISS": 0.76, "LC-ωPBE": 0.96, "r²SCAN": 0.32, "r²SCAN+rVV10": 0.23, "RPBE": 0.21}}, "reaction_energy_between_the_separated_parts_eV": {"HSE06": -0.48, "HISS": -0.65, "LC-ωPBE": -0.69, "r²SCAN": -0.56, "r²SCAN+rVV10": -0.63, "RPBE": -0.11}, "agreement_of_the_functionals": {"spread_of_the_barrier": "0.37 eV, or 195% of HSE06's barrier"}, "paths": {"HSE06": {"distance_along_it_angstrom": [0.0, 0.63, 1.22, 1.85, 2.47, 3.15, 3.85], "uncorrected_energy_eV": [0.0, 0.03, 0.19, -1.35, -1.62, -1.69, -1.73], "lengths_angstrom": {"Si100–F202": [2.71, 2.55, 2.14, 1.63, 1.6, 1.59, 1.59], "O155–H203": [1.54, 1.5, 1.31, 0.98, 0.97, 0.97, 0.97], "F202–H203": [0.96, 0.97, 1.06, 1.77, 2.39, 2.97, 3.58]}}, "r²SCAN": {"distance_along_it_angstrom": [0.0, 0.97, 1.6, 2.08, 2.66, 3.16, 3.77], "uncorrected_energy_eV": [0.0, 0.13, -1.32, -1.6, -1.67, -1.71, -1.74], "lengths_angstrom": {"Si100–F202": [2.7, 2.18, 1.65, 1.61, 1.6, 1.59, 1.59], "O155–H203": [1.54, 1.33, 0.99, 0.97, 0.97, 0.97, 0.97], "F202–H203": [0.97, 1.06, 1.75, 2.24, 2.72, 3.11, 3.66]}}}, "hydrogen's_vibrations_in_r²SCAN": {"moving_atoms_with_all_others_held": ["H203"], "harmonic_modes_per_cm": {"start": [773, 983, 2968], "top": [1056, 1221, 1438], "end": [337, 982, 3582]}, "note": "The top's unstable mode needs atoms that are held here, so it isn't among these, and the top's zero-point term keeps a mode too many.", "zero_point_energy_to_add_eV": {"barrier": {"H": -0.063, "D": -0.044}, "reverse_barrier": {"H": -0.073, "D": -0.052}, "reaction_energy": {"H": 0.011, "D": 0.008}}}, "rates": {"about": "Estimates as (kT/h) exp(−barrier/kT), with any zero-point term above, and with no entropy or tunnelling. They are for atoms that already lie as at that end, so the supply of a reactant isn't in them. A barrier under 0.15 eV has none, nor has a path with no top between its ends, or an end that is held or that lies over a dip. The isotope ratio is from the harmonic partition functions of the modes above. An error of 0.1 eV is a factor of 18 at 125 °C, and of 6 at 400 °C.", "forward at 125 °C": {"log10_per_second": {"HISS": 10.0, "LC-ωPBE": 8.5}, "spread_in_decades": 1.5, "rate_over_that_with_D_for_every_moving_H": 1.8}, "forward at 400 °C": {"log10_per_second": {"HISS": 11.4, "LC-ωPBE": 10.5}, "spread_in_decades": 0.9, "rate_over_that_with_D_for_every_moving_H": 1.4}}, "electrons_in_HSE06": {"gap of Ge, eV": 0.67, "start": {"iao_charges": {"F202": -0.52, "H203": 0.44, "Si100": 1.08}, "hirshfeld_spins": {"Si100": 0.49, "Ge8": 0.1, "O140": 0.07}, "localised orbitals over the valence edge of Ge": [{"eV": -0.01, "spin": "up", "filling": 1.0, "largest_shares": {"Si100": 0.36, "Ge8": 0.13, "Ge14": 0.07, "O140": 0.07}}]}, "top": {"iao_charges": {"F202": -0.49, "H203": 0.42, "Si100": 1.21}, "hirshfeld_spins": {"Si100": 0.3, "Ge8": 0.08, "O140": 0.06, "F202": 0.05}, "localised orbitals over the valence edge of Ge": [{"eV": 0.7, "spin": "up", "filling": 1.0, "largest_shares": {"Si100": 0.23, "Ge8": 0.1, "Ge14": 0.06, "O140": 0.06}}]}, "end": {"iao_charges": {"F202": -0.54, "H203": 0.43, "Si100": 1.55}, "hirshfeld_spins": {"Ge6": 0.02, "Ge22": 0.02, "Ge21": 0.02, "Ge31": 0.02}}}, "ends_in_HSE06": {"start": [{"atom": "F202", "bonds_angstrom": {"H203": 0.96}}, {"atom": "H203", "bonds_angstrom": {"F202": 0.96}}, {"atom": "Si100", "bonds_angstrom": {"O150": 1.61, "O140": 1.639, "Ge8": 2.412}, "bond_angles_degrees": [91.5, 110.4, 120.4]}], "end": [{"atom": "F202", "bonds_angstrom": {"Si100": 1.587}}, {"atom": "H203", "bonds_angstrom": {"O155": 0.968}}, {"atom": "Si100", "bonds_angstrom": {"F202": 1.587, "O150": 1.59, "O140": 1.612, "Ge8": 2.355}, "bond_angles_degrees": [97.6, 104.6, 109.0, 109.4, 113.7, 121.5]}]}, "near_atoms_in_HSE06_angstrom": {"start": {"H203": [0.3, -0.09, -0.23], "F202": [0.13, 0.63, -0.84], "O155": [0.7, -0.98, 0.96], "Ge3": [1.86, 0.13, 1.78], "Ge6": [-0.42, -2.3, 1.46], "O150": [-2.58, 1.17, 0.43], "Si100": [-2.0, 2.28, -0.59], "O187": [2.88, 0.65, 0.44], "O142": [-0.66, -2.99, -0.15], "O183": [-2.47, -1.37, -1.15], "Si127": [-1.43, -2.59, -1.5], "O143": [-0.42, -2.15, -2.69], "O133": [0.01, 0.26, -3.68], "Ge8": [-0.86, 3.42, 1.2], "Si124": [3.19, 2.08, -0.22], "O190": [2.94, 2.03, -1.8], "Ge7": [-3.75, 0.21, 1.33], "O140": [-3.23, 3.02, -1.39], "O188": [1.33, 2.54, -3.81], "O145": [0.13, 4.74, 0.48], "O185": [1.53, 4.29, -1.87], "O192": [-3.11, 1.52, -3.52], "Si113": [-3.58, 2.96, -2.98]}, "top, those over 0.1 Å from the start": {"H203": [0.0, 0.0, 0.0], "F202": [-0.33, 0.71, -0.72], "O155": [0.51, -0.78, 0.92], "O150": [-2.56, 1.21, 0.59], "Si100": [-1.89, 2.16, -0.5], "O140": [-3.07, 2.72, -1.47], "O192": [-3.06, 1.49, -3.75], "Si113": [-3.49, 2.86, -3.03]}, "end, those over 0.1 Å from the start": {"H203": [0.91, -1.04, 0.0], "F202": [-0.83, 1.76, -1.39], "Ge3": [1.9, 0.27, 1.81], "Ge6": [-0.51, -2.36, 1.5], "Si100": [-1.99, 2.32, -0.47], "O187": [2.74, 0.68, 0.32], "Ge8": [-0.88, 3.52, 1.22], "O140": [-3.11, 3.01, -1.39]}}, "run_times": ["r²SCAN relaxation in our DFT code (201 atoms): 65 s on 16 vCPUs (AMD EPYC).", "r²SCAN single point with a search for lower states in our DFT code, 2 runs (200 to 201 atoms): 143 to 608 s each on 16 vCPUs (AMD EPYC, Intel Xeon).", "sketches of the reaction's routes from a model of springs: 4 s on 2 vCPUs (AMD EPYC).", "searches for saddles and their ends with a learned potential, and not DFT (202 atoms): 80 s on one shared H100.", "r²SCAN single point in our DFT code, 4 runs (202 atoms): 96 to 247 s each on 16 vCPUs (AMD EPYC, Intel Xeon).", "r²SCAN relaxation of a reaction's end in our DFT code, 5 runs (200 to 202 atoms): 287 to 1,117 s each on 16 vCPUs (AMD EPYC, Intel Xeon).", "r²SCAN elastic band in our DFT code (202 atoms): 122 s on one H100.", "r²SCAN single point with a search for lower states in our DFT code, 4 runs (201 to 202 atoms): 17 to 24 s each on one H100.", "r²SCAN relaxation of a reaction's end in our DFT code (201 atoms): 11 s on one H100.", "HSE06 relaxation in our DFT code (201 atoms): 404 s on 16 vCPUs (AMD EPYC).", "HSE06 single point with a search for lower states in our DFT code (201 atoms): 45 s on one H200.", "HSE06 relaxation of a reaction's end in our DFT code (202 atoms): 863 s on 32 vCPUs (Intel Xeon).", "HSE06 relaxation of a reaction's end in our DFT code, 3 runs (200 to 202 atoms): 16 to 22 s each on one H100.", "HSE06 elastic band in our DFT code (202 atoms): 308 s on one H100.", "HSE06 single point with a search for lower states in our DFT code, 5 runs (200 to 202 atoms): 40 to 78 s each on one H100.", "HISS single point with a search for lower states in our DFT code, 5 runs (200 to 202 atoms): 53 to 70 s each on one H100.", "HISS single point with a search for lower states in our DFT code (201 atoms): 64 s on one H200.", "RPBE single point with a search for lower states in our DFT code, 4 runs (201 to 202 atoms): 11 to 25 s each on one H100.", "RPBE single point with a search for lower states in our DFT code, 2 runs (200 to 201 atoms): 206 to 804 s each on 16 vCPUs (Intel Xeon).", "r²SCAN+rVV10 single point with a search for lower states in our DFT code, 4 runs (201 to 202 atoms): 19 to 27 s each on one H100.", "r²SCAN+rVV10 single point with a search for lower states in our DFT code, 2 runs (200 to 201 atoms): 359 to 495 s each on 16 vCPUs (AMD EPYC 9755, Intel Xeon).", "LC-ωPBE single point with a search for lower states in our DFT code, 6 runs (200 to 202 atoms): 75 to 137 s each on one H100.", "r²SCAN displacements of hydrogen in our DFT code, 3 runs (202 atoms): 477 to 2,409 s each on 16 vCPUs (Intel Xeon)."]}